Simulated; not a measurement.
{"formula": "CaLa5Pt6", "space_group": "Immm", "property": "relaxed structure and formation energy", "method": {"name": "r²SCAN", "program": "our DFT code", "known_error": "On alloys and other crystals with few anions or none in our tests, it missed measured formation enthalpies by 0.05 eV per atom and volumes by 1.5% on average. Its competing phases and elements may have used any of our builds. Put on one zero, their energies agreed within 0.13 meV per atom in nine of ten, but about one magnetic run in fifty ended in another state."}, "notes": ["A learned potential took the relaxation's first steps, and DFT finished it. No distortion of lower symmetry was looked for, except any that an order of spins or orbitals brings, so the crystal may be unstable against one.", "The values with spin–orbit coupling rest on a further run, with no atom moved. All the others leave it out. In our tests on six compounds, our DFT code and VASP differed by 0.01 eV per atom on average in the coupling's effect on the formation energy.", "The hull is built from a list of measured and predicted phases of these elements, in the same method. Most of those were relaxed by a learned potential and then loosely by DFT, which in a few left the potential's cell as it was.", "In our tests the cohesive energies of 22 transition metals missed by 0.4 eV per atom on average, and a compound carries its elements' errors in proportion.", "The states at the Fermi level are averaged over about 0.1 eV.", "A label such as La1 counts that element's sites, in the structure's order.", "The formation energy is relative to fcc Ca, double hcp La and fcc Pt.", "Our list of phases has no other structure of this formula, so none was compared."], "structure": {"cell": {"a": 5.153, "b": 7.261, "c": 15.355}, "sites": [["Ca", "2a", 0, 0, 0], ["La", "2d", 0.5, 0, 0.5], ["La", "4i", 0, 0, 0.33], ["La", "4j", 0.5, 0, 0.1564], ["Pt", "4h", 0, 0.2319, 0.5], ["Pt", "8l", 0, 0.2563, 0.1715]], "relaxed_in": "r²SCAN", "before_relaxation": {"source": "a calculated one from the Alexandria database", "space_group": "Immm", "cell": {"a": 5.172, "b": 7.265, "c": 15.418}, "sites": [["Ca", "2a", 0, 0, 0], ["La", "2d", 0.5, 0, 0.5], ["La", "4i", 0, 0, 0.3303], ["La", "4j", 0.5, 0, 0.1568], ["Pt", "4h", 0, 0.2309, 0.5], ["Pt", "8l", 0, 0.2565, 0.1716]]}}, "values": {"formation_energy_eV_per_atom": -1.141, "energy_above_hull_meV_per_atom": 90, "cohesive_energy_eV_per_atom": 5.79, "band_gap_eV": 0.0, "states_at_fermi_level_per_eV_per_atom": 0.53, "unenhanced_sommerfeld_coefficient_mJ_per_K2_per_mol_of_atoms": 1.24, "density_g_per_cm3": 11.01, "volume_Å3_per_atom": 23.94, "magnetic_order": "none", "formation_energy_with_spin_orbit_eV_per_atom": -1.094, "band_gap_with_spin_orbit_eV": 0.0, "states_at_fermi_level_with_spin_orbit_per_eV_per_atom": 0.54, "dimensions_of_bonding": 3, "is_polar": false, "nearest_neighbours_Å": {"La–Pt": 3.06, "Ca–Pt": 3.22}, "neighbours": {"Ca": "8 Pt (4 at 3.22 and 4 at 3.23 Å) and 6 La (4 at 3.52 and 2 at 3.63 Å)", "La1": "8 Pt (4 at 3.08 and 4 at 3.17 Å), 2 Ca at 3.63 Å and 4 La at 3.67 Å", "La2": "8 Pt (2 at 3.06, 2 at 3.11 and 4 at 3.13 Å) and 6 La (2 at 3.64, 2 at 3.67 and 2 at 3.71 Å)", "La3": "8 Pt (2 at 3.09, 2 at 3.18 and 4 at 3.19 Å), 2 Ca at 3.52 Å and 4 La (2 at 3.64 and 2 at 3.71 Å)", "Pt1": "6 La (2 at 3.08, 2 at 3.09 and 2 at 3.11 Å), 2 Ca at 3.23 Å and 1 Pt at 3.37 Å", "Pt2": "7 La at 3.06 to 3.19 Å, 1 Ca at 3.22 Å and 3 Pt (2 at 3.53 and 1 at 3.54 Å)"}, "lowest_mixture_of_other_formulas": [{"formula": "LaPt", "space_group": "Cmcm", "share_of_atoms": 0.667, "formation_energy_eV_per_atom": -1.273, "structure_is_from": "the Materials Project"}, {"formula": "CaLaPt2", "space_group": "Amm2", "share_of_atoms": 0.333, "formation_energy_eV_per_atom": -1.148, "structure_is_from": "Alexandria"}], "energy_above_that_mixture_meV_per_atom": 90}, "notes_on_the_results": {"notes": ["No lower state came from starting with parallel or opposed spins."]}, "run_times": {"relaxation_and_ground_state": ["The learned potential PET-MAD, first guess at the structure, which DFT may not use (12 atoms): 19 s on 4 vCPUs (AMD EPYC).", "Our DFT code, r²SCAN single point, 11 runs (12 atoms): from 11 s (128 k-points, light settings) to 36 s (48 k-points, spin-polarised) on 4 vCPUs, summing to 4.3 min.", "Our DFT code, r²SCAN single point, 2 runs: 12 s (12 atoms, 320 k-points) and 24 s (24 atoms, 64 k-points, spin-polarised, light settings) on 16 vCPUs (AMD EPYC).", "Our DFT code, r²SCAN relaxation, 2 runs (12 atoms): 13 s (135 k-points, 5 steps) and 17 s (320 k-points, 4 steps) on 16 vCPUs (AMD EPYC).", "Our DFT code, r²SCAN single point with band energies (12 atoms, 160 k-points, bands at 162 k-points): 31 s on 16 vCPUs (Intel Xeon).", "Our DFT code, r²SCAN single point with density of states (12 atoms, 72 k-points, 576-point k-mesh for the density of states): 16 s on 16 vCPUs (Intel Xeon).", "Our DFT code, r²SCAN+SOC single point with density of states (12 atoms, 72 k-points, 576-point k-mesh for the density of states): 55 s on 16 vCPUs (AMD EPYC).", "Together these used 63 vCPU-minutes."]}}